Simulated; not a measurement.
{"formula": "ZnTa2O6", "space_group": "P4_2/mnm", "property": "large polarons", "method": {"name": "r²SCAN, by Fröhlich's model and Feynman's solution of it, from the band masses, the Born charges and the vibrations at Γ", "program": "dft", "known_error": "In our tests on six simple semiconductors and halides, the electrons' coupling lay within 20% of the value that follows from measurements in five (listed by Devreese, arXiv:cond-mat/0004497) and was half of it in CuCl (whose measured phonon we took from memory), and holes, edges of d or f bands and compounds of Pb, Bi or Po weren't tested."}, "notes": ["Spin–orbit coupling is left out. Where an edge is made of the levels of Ta, other than s levels, it can change that carrier's mass severalfold, and the other values change with the mass.", "Masses are in electron masses, at the polar phonons' energy from each band edge, and α is the Fröhlich coupling. The model leaves out short-range forces, which can trap a carrier whatever its α.", "The remaining notes are on the crystal's structure and ground state.", "In a wide-gap oxide of Ti, V, Nb, Ta, Mo or W, the gap in r²SCAN is typically 0 to 15% below the measured edge of absorption, by our tests."], "caution": "Some of these results are doubtful; see the notes after them.", "values": {"electron_frohlich_coupling": null, "electron_polaron_binding_meV": null, "electron_polaron_mass_m_e": null, "hole_frohlich_coupling": 3.12, "hole_polaron_binding_meV": 271, "hole_polaron_mass_m_e": 4.4, "mean_longitudinal_polar_phonon_meV": 83}, "structure": {"cell": {"a": 4.739, "c": 9.189}, "sites": [["Zn", "2a", 0, 0, 0], ["Ta", "4e", 0, 0, 0.332], ["O", "4f", 0.3109, 0.3109, 0], ["O", "8j", 0.2957, 0.2957, 0.323]], "relaxed_in": "r²SCAN", "starting_structure": "a calculated one from the Materials Cloud three-dimensional crystals database, as copied in the data set Massive Atomic Diversity"}, "ground_state": {"method": "r²SCAN", "program": "dft", "energy_above_hull_meV_per_atom": 7, "magnetic_order": "none"}, "notes_on_the_results": {"notes": ["ε∞ is 5.10 and ε₀ is 39.3, and 1/ε∞ − 1/ε₀, as a mean over directions, is 0.171. The longitudinal polar modes that screen most lie between 48 and 99 meV.", "Electrons, at Γ: the conductivity mass is 2.1, and α uses ⟨√m⟩² = 2.6, over 2 bands. Summed over the polar modes, α is 3.62, and with a mean phonon of 83 meV the length √(ħ/2mω) is 4.2 Å. The polaron is bound by 315 meV, and its mass is 7.2. With the band's anisotropy, the coupling adds to the polaron's mass, to first order, as α = 5.56 would in a round band. The bands' mixing, which is left out, would make the polaron heavier. By direction and band, the masses run from about 0.77 to 19 or more, so one mass stands for them only roughly. The polaron's mass is unsure, since at so strong a coupling it rises steeply with any error in α, and the carrier may trap itself. Many carriers would lie further from the edge than the band was followed, so the conductivity mass and the polaron's mass are rough. None of these numbers for the electrons counts as a value, since in r²SCAN another valley, or a flat stretch of the band, lies within 0.05 eV of their edge, and the model leaves that out. By another interpolation of the bands, summed over the whole zone with any other valleys, the conductivity mass is about 1.9 instead.", "Holes, at Γ: the conductivity mass is 2.2, and α uses ⟨√m⟩² = 2.0. Summed over the polar modes, α is 3.12, and with a mean phonon of 83 meV the length √(ħ/2mω) is 4.8 Å. The polaron is bound by 271 meV, and its mass is 4.4. So heavy a carrier, with so short a length, may really be a small polaron, which this model doesn't describe.", "Each band within 0.12 eV of an edge is calculated out to 0.4 Å⁻¹ from it, and interpolated smoothly between the calculated directions. The conductivity mass is from the carriers' mean squared speed in those bands, by Boltzmann's weights. Their kT is set to two fifths of the phonons' energy, so that a parabolic band's current would be carried at that energy.", "For the coupling and the range of masses, a band is taken as a parabola in each direction, which understates α and the polaron's mass where it flattens further out. Where it doesn't reach the phonons' energy, the parabola is fitted where it comes nearest to that, and is rough. In the coupling, a split-off band counts by its Boltzmann factor at 300 K, or is left out if it's over 0.04 eV away and flat in some direction. A polaron's mass is the conductivity mass times the factor that Feynman's whole solution gives for the ellipsoid that best fits its band.", "The remaining notes are on the crystal's structure and ground state.", "The crystal lies 7 meV per atom above another structure of this formula, a measured one (COD 2002311) in space group Pbcn."]}, "run_times": {"this_property": ["r²SCAN DFPT Γ-point phonons, permittivity and Born charges with their ground state (18 atoms, 75 k-points, 144-point k-mesh for the field's response in a reduced basis): 97 s on 16 vCPUs (AMD EPYC).", "r²SCAN single point with band energies (18 atoms, 75 k-points, bands at 49 k-points): 12 s on 4 vCPUs (AMD EPYC).", "Together these used 27 vCPU-minutes."]}}